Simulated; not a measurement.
{"formula": "NaSrNpBr6", "space_group": "P-31c", "property": "relaxed structure and formation energy", "method": {"name": "r²SCAN+rVV10", "program": "dft", "known_error": "On compounds of Pa to Cm in our tests, with or without rVV10, it missed over 50 measured formation enthalpies by 0.07 to 0.08 eV per atom and 147 volumes by 2.2% on average."}, "notes": ["A learned potential took the relaxation's first steps, and DFT finished it. No distortion of lower symmetry was looked for, except any that an order of spins or orbitals brings, so the crystal may be unstable against one.", "The values with spin–orbit coupling rest on a further run, with no atom moved and the spins started along c. All the others leave it out. With Pa to Cm we haven't tested the coupling's effect on the formation energy against measurement, and it can differ much between functionals and between programs.", "The hull is built from a list of measured and predicted phases of these elements, in the same method. Most of those were relaxed by a learned potential and then loosely by DFT, which in a few left the potential's cell as it was.", "In our tests the cohesive energies of Th to Cm missed by up to 1 eV per atom.", "Our list of phases has no other structure of this formula, so none was compared.", "A partly filled 5f shell has several states in r²SCAN, and a calculation can end in one that is up to 0.1 eV per atom above the lowest, with another gap and another ranking of the magnetic orders.", "The moments on neptunium are the spins alone, without the orbital moment, which opposes the spin and is usually as large or larger. The real moments on neptunium, and their order, may be quite different, or they may vanish.", "Neptunium has no stable isotope, so this crystal is radioactive.", "With spin–orbit coupling a gap in r²SCAN+rVV10 is usually too narrow, so it needn't be nearer the real one than the gap without.", "r²SCAN+rVV10 can choose the wrong magnetic order, or give one to a crystal that really has none."], "caution": "Some of these results are doubtful; see the notes after them.", "values": {"formation_energy_eV_per_atom": -2.018, "energy_above_hull_meV_per_atom": 58, "cohesive_energy_eV_per_atom": 3.89, "band_gap_eV": 1.9, "gap_is_direct": false, "least_direct_gap_eV": 1.91, "density_g_per_cm3": 4.45, "volume_Å3_per_atom": 34.28, "magnetic_order": "ferromagnetic", "kind_of_order_is_decided_in_this_method": false, "net_moment_μB_per_formula_unit": 4.0, "formation_energy_with_spin_orbit_eV_per_atom": -1.988, "band_gap_with_spin_orbit_eV": 1.76, "dimensions_of_bonding": 3, "is_polar": false, "nearest_neighbours_Å": {"Np–Br": 2.9, "Na–Br": 2.91, "Sr–Br": 3.05}, "neighbours": {"Na": "6 Br at 2.91 Å [NaBr₆ octahedron]", "Sr": "6 Br at 3.05 Å [SrBr₆ octahedron, angles 87 to 93°]", "Np": "6 Br at 2.90 Å [NpBr₆ octahedron]", "Br": "1 Np at 2.90 Å, 1 Na at 2.91 Å and 1 Sr at 3.05 Å"}, "lowest_mixture_of_other_formulas": [{"formula": "NpBr3", "space_group": "P6_3/m", "share_of_atoms": 0.444, "formation_energy_eV_per_atom": -1.952, "structure_is_from": "the Materials Project"}, {"formula": "SrBr2", "space_group": "P4/n", "share_of_atoms": 0.333, "formation_energy_eV_per_atom": -2.424, "structure_is_from": "the Materials Project"}, {"formula": "NaBr", "space_group": "Fm-3m", "share_of_atoms": 0.222, "formation_energy_eV_per_atom": -1.8, "structure_is_from": "the Materials Project"}], "energy_above_that_mixture_meV_per_atom": 58}, "structure": {"cell": {"a": 7.354, "c": 13.174}, "sites": [["Na", "2c", "1/3", "2/3", 0.25], ["Sr", "2b", 0, 0, 0], ["Np", "2d", "2/3", "1/3", 0.25], ["Br", "12i", 0.0019, 0.348, 0.6261]], "relaxed_in": "r²SCAN+rVV10", "before_relaxation": {"source": "a calculated one from the Alexandria database", "space_group": "P-31c", "cell": {"a": 7.49, "c": 13.401}, "sites": [["Na", "2c", "1/3", "2/3", 0.25], ["Sr", "2b", 0, 0, 0], ["Np", "2d", "2/3", "1/3", 0.25], ["Br", "12i", 0.0099, 0.3492, 0.6283]]}}, "notes_on_the_results": {"notes": ["Through its 6 Br, Na shares edges with 3 Np, and corners with 6 Sr. Through its 6 Br, Sr shares corners with 6 Na and 6 Np. Through its 6 Br, Np shares edges with 3 Na, and corners with 6 Sr.", "The formation energy is relative to bcc Na, fcc Sr (ferromagnetic in r²SCAN+rVV10, unlike the real metal; the moments lower that metal by about 8 meV per Sr atom), α-Np and solid Br₂.", "The magnetic order is undecided, since the lowest states are too close to rank with confidence.", "A distortion to a lower symmetry strains the crystal by up to 0.8% and shifts atoms by up to 0.03 Å, which is averaged out in the structure that is given.", "The band gap is indirect, from Γ to L. Both edges of the gap belong to the majority spin. The least direct gap within one spin lies at Γ. r²SCAN puts the filled 5f levels of neptunium too high and the empty ones too low, so the real gap may be much wider than r²SCAN's, as it was by 1.5 to 2 eV in our tests of three dioxides."]}, "run_times": {"relaxation_and_ground_state": ["The learned potential PET-OMat, first guess at the structure, which DFT may not use (18 atoms): 9 s on 4 vCPUs (AMD EPYC).", "r²SCAN+rVV10 single point (18 atoms, 18 k-points, spin-polarised): 2.6 min on 4 vCPUs (Intel Xeon).", "r²SCAN+rVV10 single point, 21 runs (spin-polarised): from 18 s (18 atoms, 48 k-points, light settings) to 15 min (36 atoms, 45 k-points) on 16 vCPUs (Intel Xeon), summing to 52 min.", "r²SCAN+rVV10 relaxation, 2 runs (18 atoms, spin-polarised): 2.5 min (75 k-points, 5 steps) and 6.1 min (18 k-points, 9 steps) on 16 vCPUs (Intel Xeon).", "r²SCAN+rVV10 relaxation (36 atoms, 9 k-points, spin-polarised, 4 steps): 13 min on 32 vCPUs (Intel Xeon).", "r²SCAN+rVV10 relaxation, with its SCF unconverged (36 atoms, 9 k-points, spin-polarised): 6.1 min on 16 vCPUs (Intel Xeon).", "r²SCAN+rVV10 single point with band energies, 3 runs (18 atoms, spin-polarised): from 1.7 min (12 k-points, bands at 15 k-points) to 3.5 min (60 k-points, bands at 56 k-points) on 16 vCPUs (Intel Xeon), summing to 7.2 min.", "r²SCAN+rVV10+SOC single point with band energies, 2 runs (18 atoms, 12 k-points): 20 min (bands at 15 k-points) and 49 min (with a search for the band edges over many further k-points) on 16 vCPUs (Intel Xeon).", "Together these used 46 vCPU-hours."]}}